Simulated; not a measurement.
{"formula": "Na2ScMoO4", "space_group": "P2/m", "property": "refractive index and optical absorption", "method": {"name": "r²SCAN+U by independent particles, moved to HSE06's gap, without excitons, local fields, phonons or spin–orbit coupling", "program": "dft", "known_error": "We have no test on magnets, and in our tests on 54 other crystals with direct gaps over 1.2 eV, it missed the refractive index measured below the gap by 3% on average."}, "notes": ["In a magnet one shift for all transitions is crude, and those within an ion's own shell, which colour many such crystals, are missing.", "The onsets share the error of HSE06's gap. In our one test on a magnet of a 4d or 5d metal HSE06's gap was about 2 eV wider than the measured one, and in 44 magnetic insulators of 3d metals it missed by 0.7 eV on average.", "The remaining notes are on the crystal's structure and ground state.", "The gap in r²SCAN+U may be too narrow, but a U on Mo or W can also open a gap in a crystal that is really a metal.", "r²SCAN+U can choose the wrong magnetic order, or give one to a crystal that really has none."], "caution": "Some of these results are doubtful; see the notes after them.", "values": {"refractive_index_at_long_wavelengths": 2.03, "electronic_permittivity": 4.11, "refractive_index_at_589_nm": 2.09, "refractive_index_at_589_nm_by_polarisation": {"perpendicular to the ab plane": 1.96, "along a": 2.16, "along b": 2.16}, "birefringence_at_long_wavelengths": 0.164, "birefringence_at_589_nm": 0.198, "abbe_number": 20, "onset_of_direct_absorption_at_1_per_μm_eV": 3.4, "onset_above_band_gap_eV": 0.14, "onset_of_direct_absorption_at_10_per_μm_eV": 3.64, "direct_absorption_at_589_nm_per_μm": 0, "efficiency_of_an_ideal_solar_cell_0.5_μm_thick_by_direct_absorption_percent": 1.7}, "structure": {"cell": {"a": 5.483, "b": 3.149, "c": 5.7, "beta": 108.61}, "sites": [["Na", "1a", 0, 0, 0], ["Na", "1e", 0.5, 0.5, 0], ["Sc", "1f", 0, 0.5, 0.5], ["Mo", "1g", 0.5, 0, 0.5], ["O", "2m", 0.2315, 0, 0.7073], ["O", "2n", 0.2578, 0.5, 0.2888]], "relaxed_in": "r²SCAN+U (U = 2.7 eV on Mo)", "starting_structure": "a calculated one from the Alexandria database"}, "ground_state": {"method": "r²SCAN+U", "program": "dft", "energy_above_hull_meV_per_atom": 0, "magnetic_order": "antiferromagnetic"}, "notes_on_the_results": {"notes": ["Every transition is moved down by 0.17 eV, which makes the least direct gap 3.36 eV, as in HSE06. The band gap in HSE06 is 3.25 eV, and without phonons nothing is absorbed between the two.", "The transition across r²SCAN+U's least direct gap is weak: its Kane energy 2|p|²/m is 0.18 eV, as a mean over polarisations. No transition at that point up to 3.0 eV higher has a mean Kane energy of 1 eV.", "Some polarisation reaches 1 per μm at 3.36 eV, and at 3.53 eV all of them do, a spread of 0.17 eV. The first polarisation lies nearly perpendicular to the bc plane and the last perpendicular to the ab plane, 64° apart.", "Up to 10 eV, the mean ε₂, smoothed by 0.1 eV, has peaks of 1.3 at 3.8 eV, 0.95 at 4.6 eV, 6.2 at 7.6 eV and 6.8 at 8.7 eV.", "HSE06 can hold up moments and open a false gap in a compound of a 4d or 5d metal that is really a metal, as many ruthenates and molybdates are.", "The remaining notes are on the crystal's structure and ground state.", "A U works against bonds between atoms of Mo or W, and favours moments in their place. In this crystal, atoms of Mo or W have moments, and their polyhedra share edges or faces. Not all such neighbours really bond. But if these do, their moments, their couplings and the gap may be false, and a form with shorter bonds may be more stable. An oxide may also seem much more stable than it is: of 36 with such moments, the U lowered the energy above the hull in 28, and by over 100 meV per atom in 11."]}, "run_times": {"this_property": ["HSE06 single point with band energies (16 atoms, 36 k-points, bands at 8 k-points, spin-polarised): 43 s on 16 vCPUs (Intel Xeon).", "PBEsol+U single point (16 atoms, 20 k-points, spin-polarised): 7 s on 4 vCPUs (Intel Xeon).", "HSE06 single point (16 atoms, 36 k-points, spin-polarised): 24 s on 16 vCPUs (Intel Xeon).", "r²SCAN+U single point with independent-particle optics (16 atoms, 192 k-points, 96-point k-mesh for the optics, 131 bands, k·p interpolation between the k-points, spin-polarised): 75 s on 16 vCPUs (Intel Xeon).", "r²SCAN+U single point with independent-particle optics (16 atoms, 192 k-points, 1 k-point for the optics, 47 empty bands, spin-polarised): 22 s on 16 vCPUs (Intel Xeon).", "Together these used 44 vCPU-minutes."]}}